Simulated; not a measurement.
{"formula": "C9H12CuN2O7", "space_group": "P-1", "property": "Bader charges", "method": {"name": "r²SCAN+rVV10, with Bader's analysis of the density", "program": "our DFT code", "known_error": "In our tests on over 100 crystals, our DFT code's and VASP's mean charges of an element differed by 0.01 e in the median, and by about 0.3 e at most, in perchlorates, where our DFT code's match a calculation with all the electrons."}, "notes": ["Sites are numbered by element in the order of the structure's list, and are given only where an element's atoms differ by 0.05 e or more.", "A Bader charge is not an oxidation state: in a salt it's usually smaller, and in an alloy it also counts how the atoms share the space.", "Our own script averages the atoms' charges, and gives any maximum of the density on a bond between two like atoms of a non-metal or metalloid to those atoms.", "The remaining notes are on the crystal's structure and ground state.", "r²SCAN binds monovalent Cu in oxides too weakly against divalent Cu and the metal, by about 0.1 eV for each Cu atom in our test against measurement. So it makes Cu₂O unstable against CuO and Cu, though the real one is stable.", "Without a U, the gap in r²SCAN+rVV10 of a compound with moments on an open d shell can be several times too narrow.", "r²SCAN+rVV10 can choose the wrong magnetic order, or give one to a crystal that really has none."], "caution": "The crystal's structure or ground state is in some doubt; see the notes after the results.", "structure": {"cell": {"a": 7.688, "b": 8.378, "c": 10.223, "alpha": 71.03, "beta": 84.02, "gamma": 66.08}, "sites": [["N", "2i", -0.0047, 0.0084, 0.1939], ["N", "2i", 0.4128, 0.5929, 0.2473], ["H", "2i", 0.0554, 0.8718, 0.8868], ["H", "2i", 0.0882, 0.0164, 0.7237], ["H", "2i", 0.0292, 0.7349, 0.4365], ["H", "2i", 0.0829, 0.3153, 0.1333], ["H", "2i", 0.1294, 0.3955, 0.2578], ["H", "2i", 0.1705, 0.2569, 0.8741], ["H", "2i", 0.2052, 0.4138, 0.5963], ["H", "2i", 0.2688, 0.0633, 0.487], ["H", "2i", 0.3729, 0.0161, 0.6241], ["H", "2i", 0.3486, 0.0964, 0.848], ["H", "2i", 0.3639, 0.66, 0.7071], ["H", "2i", 0.5107, 0.2162, 0.5225], ["Cu", "2i", 0.5017, 0.2872, 0.9327], ["C", "2i", 0.1652, 0.8876, 0.1807], ["C", "2i", 0.1648, 0.6438, 0.4097], ["C", "2i", 0.1868, 0.3549, 0.166], ["C", "2i", 0.1871, 0.5227, 0.0496], ["C", "2i", 0.2464, 0.7027, 0.2859], ["C", "2i", 0.2602, 0.466, 0.4967], ["C", "2i", 0.3654, 0.1815, 0.2072], ["C", "2i", 0.4319, 0.3541, 0.4564], ["C", "2i", 0.4962, 0.5777, 0.6698], ["O", "2i", 0.0628, 0.675, 0.0508], ["O", "2i", 0.2504, 0.0386, 0.5865], ["O", "2i", 0.2657, 0.9225, 0.0788], ["O", "2i", 0.3034, 0.5089, 0.9516], ["O", "2i", 0.2946, 0.229, 0.8311], ["O", "2i", 0.3752, 0.0693, 0.3246], ["O", "2i", 0.501, 0.1496, 0.1237]], "relaxed_in": "r²SCAN+rVV10", "starting_structure": "a measured one from the Crystallography Open Database"}, "values": {"mean_charges_e": {"N": -1.33, "H": 0.35, "Cu": 1.24, "C": 0.66, "O": -1.25}, "charges_of_unlike_sites_e": {"H1": 0.51, "H2": 0.53, "H3": 0.13, "H4": 0.12, "H5": 0.06, "H6": 0.63, "H7": 0.13, "H8": 0.63, "H9": 0.62, "H10": 0.63, "H11": 0.12, "H12": 0.13, "C1": 1.56, "C2": -0.02, "C3": -0.06, "C4": 1.72, "C5": 0.52, "C6": -0.03, "C7": 1.72, "C8": -0.01, "C9": 0.53, "O1": -1.27, "O2": -1.26, "O3": -1.2, "O4": -1.23, "O5": -1.25, "O6": -1.28, "O7": -1.23}, "mean_basin_volumes_Å3": {"N": 14.6, "H": 3.9, "Cu": 10.3, "C": 8.2, "O": 16.2}}, "ground_state": {"method": "r²SCAN+rVV10", "program": "our DFT code", "energy_above_hull_meV_per_atom": 154, "magnetic_order": "ferromagnetic", "kind_of_order_is_decided_in_this_method": false}, "notes_on_the_results": {"notes": ["The basins leave out 4% of the cell, where the density is under 0.001 electrons per bohr³.", "The remaining notes are on the crystal's structure and ground state.", "Its volume ends 7% smaller than in the measured structure from which it began. The calculation leaves out thermal and zero-point expansion.", "The magnetic order is undecided, since the lowest states are too close to rank with confidence."]}, "run_times": {"this_property": ["Our DFT code, r²SCAN+rVV10 single point with Bader charges (62 atoms, 80 k-points, spin-polarised): 3.7 min on 16 vCPUs (Intel Xeon)."]}}